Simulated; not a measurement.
{"material": "amorphous SiO₂/largely crystalline HfO₂ with an oxide layer of 50% Ge and 50% Y", "family": "dipole layers between amorphous silica and largely crystalline hafnia", "design": {"dopant": "Y", "codopant": "Ge", "share": 50}, "added_cations_1e14_per_cm2": {"Ge": 3.63, "Y": 3.63}, "method": "Learned potentials made this structure. NEP89 quenched the two films, and PET-MAD relaxed them, and then, with every mass set to 25 u, melted the middle of the stack at 5000 K, held it at 3200 K for 4.5 ps, cooled it to 1400 K in 9 ps and then to 100 K, and relaxed it. r²SCAN at 500 eV (PAW, Γ point, dipole correction) then relaxed it for up to 12 steps, towards 0.12 eV/Å. Atoms tagged 0 stayed where the potentials put them, and those tagged 2 moved as one body. The undoped stacks' and crystalline oxides' values were calculated beforehand in the DFT code, with the same PAW files. A threshold shift is the vacuum step of a blank, which is the same stack with a layer of HfO₂, less this stack's.", "check_against_measurements": "This method missed its check: for six elements, differences between mean shifts were 0.32 V off, where 0.25 was allowed and predicting no change gives 0.44. That supports a large change's direction, and not its size. The other quantities are unchecked. No measured shift was compared for Ge. Measured with Y alone, in other stacks: −0.14 V for 0.1 nm of its oxide, and −0.22 V for 0.7 nm (Zheng et al., IEEE Transactions on Electron Devices, 2022).", "limits": "There is no silicon channel, gate metal or fixed charge, and the layer was put at the interface by hand. The potentials have no explicit long-range electrostatics. PET-MAD's energies favour large dipoles more than r²SCAN's do, so it probably exaggerates differences between layers. The slab's free faces can set its gap. The melt's height is fixed by an assumed volume for each oxide, which the added thickness mostly repeats.", "note": "This is one small glass. Its step scatters from glass to glass by 0.6 to 1.2 V, depending on the layer, so only the mean of many is a prediction. A state's shares are as the DFT code divides it among the atoms, and another division would give other shares.", "zero_of_the_shifts": "The blank only adds HfO₂ to HfO₂, which should shift nothing, yet its vacuum step lies 0.26 ± 0.05 V from that of the stack with no layer, for an unknown cause. So the zero of these shifts is unsure by about that much, and those from the blank were mostly more negative than the measured ones. This layer's mean shift is negative from the blank and positive from the stack with no layer, so the calculation doesn't show which way it moves a threshold.", "threshold_shift_of_all_cells_V": {"mean": -0.162, "standard_error": 0.073, "cells": 127, "mean_from_the_stack_with_no_layer": 0.098}, "r2SCAN": {"vacuum_step_hafnia_less_silica_eV": 0.279, "slab_gap_eV": 3.48, "highest_filled_state_shares": {"Si": 0.0, "O": 0.94, "Hf": 0.06, "Ge": 0.0, "Y": 0.0}, "lowest_empty_state_shares": {"Si": 0.2, "O": 0.67, "Hf": 0.04, "Ge": 0.04, "Y": 0.04}, "threshold_shift_V": -1.439, "largest_force_left_eV_per_angstrom": 0.157, "dopants": {"Ge": {"effective_coordination_number": 4.4, "oxygen_bond_angstrom": 1.802, "share_of_its_oxygens_on_Si": 0.18, "share_of_its_oxygens_on_Hf": 0.76}, "Y": {"effective_coordination_number": 4.65, "oxygen_bond_angstrom": 2.229, "share_of_its_oxygens_on_Si": 0.56, "share_of_its_oxygens_on_Hf": 0.56}}, "Si_O_Si_bridges": 43, "oxygens_on_one_Si": 10, "O_O_bonds": 0}, "structure_from_the_learned_potentials": {"cell_angstrom": [10.5, 10.5, 30.0], "elements": "Si Si O O Si O Si O Si Si O O O O O O Si O O Si O O Si O O O O O Si O O O O Si O O Si Si O O Si O Si Si O O Si Si O O O O O O Si O O O O O O O Si O O Si O Si Si O O Si O O O O O O Hf O Hf O O O Hf O O O O O O O Hf O O Hf O O O Hf O Hf Hf Hf Hf O Hf O Hf Hf O Hf O O O O O Hf O O Hf Hf O O Hf Hf O O O O O O O O O Hf Hf O O O Hf O Hf Hf Ge Y O O O O O Y O Y Y O O O O O O O O Ge Ge Ge", "tags": "0101000011100001110111100100111111100110000111000101011000111001111011102221111221112111112212221111212212212112212121122121211112111222112111121111111111111111111111", "positions_angstrom": [[4.026, 0.804, 6.447], [7.811, 4.062, 12.188], [7.85, 9.579, 5.601], [7.571, 6.87, 10.179], [6.425, 9.243, 6.359], [7.815, 1.216, 8.815], [9.622, 6.257, 6.276], [5.628, 2.714, 9.094], [4.71, 8.44, 10.942], [2.411, 2.658, 10.947], [0.286, 7.481, 13.863], [0.784, 2.546, 5.756], [5.471, 4.987, 5.807], [0.204, 5.222, 5.576], [9.85, 6.064, 7.895], [5.183, 7.83, 9.48], [6.99, 2.184, 9.874], [2.011, 9.539, 9.515], [6.724, 6.075, 7.868], [6.23, 6.543, 9.334], [10.396, 4.494, 10.04], [3.508, 3.739, 10.512], [0.263, 4.508, 11.626], [9.876, 7.841, 5.929], [8.093, 5.905, 5.767], [2.47, 3.394, 16.859], [2.8, 4.302, 5.695], [1.184, 4.244, 7.769], [2.043, 4.676, 15.983], [6.727, 1.159, 11.102], [1.432, 6.647, 9.286], [1.956, 1.897, 9.624], [7.471, 2.758, 13.074], [4.682, 4.024, 9.392], [5.46, 5.284, 10.013], [3.598, 0.368, 7.98], [8.024, 10.09, 8.724], [1.779, 8.008, 10.188], [3.222, 7.678, 11.112], [4.524, 2.376, 6.291], [1.084, 0.961, 6.059], [5.212, 10.276, 5.975], [9.383, 9.387, 6.171], [7.644, 8.178, 11.153], [9.376, 4.399, 12.422], [2.909, 1.526, 11.952], [1.238, 4.073, 6.157], [2.177, 0.593, 8.769], [4.113, 4.438, 7.948], [5.196, 1.385, 13.096], [6.049, 7.687, 5.96], [4.266, 9.923, 11.491], [2.629, 0.649, 5.579], [8.084, 9.434, 10.198], [6.768, 1.365, 12.709], [6.734, 9.429, 7.961], [9.28, 9.691, 7.776], [1.032, 0.646, 7.647], [7.617, 3.53, 10.612], [1.054, 3.032, 11.801], [0.646, 8.191, 11.305], [10.432, 10.447, 5.478], [4.257, 4.004, 6.39], [7.526, 0.249, 13.574], [6.928, 5.276, 12.814], [10.264, 8.438, 12.674], [8.717, 8.025, 12.316], [0.467, 5.274, 8.789], [3.946, 0.484, 12.676], [6.114, 8.282, 11.774], [3.019, 0.216, 13.971], [6.55, 6.152, 6.274], [5.594, 9.674, 23.71], [8.06, 8.255, 22.368], [3.044, 9.798, 23.824], [2.305, 1.15, 18.118], [1.313, 6.397, 19.978], [0.369, 0.958, 21.877], [3.001, 3.045, 18.825], [0.067, 9.825, 23.866], [9.896, 1.251, 23.514], [7.434, 8.284, 18.413], [0.255, 8.047, 21.757], [6.256, 6.566, 20.211], [9.663, 4.588, 23.381], [1.005, 1.789, 15.41], [2.262, 5.999, 16.988], [2.552, 7.736, 15.116], [6.977, 3.349, 19.92], [0.181, 4.525, 21.674], [3.156, 6.455, 23.751], [8.084, 4.403, 22.197], [5.754, 1.484, 19.699], [0.66, 2.914, 23.66], [8.529, 6.281, 23.841], [6.816, 9.859, 22.14], [4.567, 10.286, 19.257], [0.41, 4.741, 15.862], [9.251, 2.139, 20.473], [10.228, 2.84, 16.705], [5.624, 1.199, 21.905], [5.65, 8.389, 19.45], [4.299, 8.137, 23.262], [1.989, 2.91, 22.134], [4.403, 8.098, 15.747], [2.812, 8.164, 21.848], [1.7, 9.861, 22.217], [8.932, 6.189, 20.31], [4.351, 0.951, 23.514], [0.232, 1.081, 19.717], [7.477, 6.551, 15.491], [9.721, 7.93, 23.418], [0.469, 6.341, 23.722], [5.53, 4.831, 21.765], [2.889, 4.702, 21.907], [10.08, 3.836, 18.446], [5.877, 1.641, 24.522], [5.573, 4.759, 19.689], [6.932, 10.142, 20.074], [8.746, 2.861, 24.222], [7.025, 6.229, 22.324], [9.056, 4.07, 20.108], [8.135, 0.771, 22.793], [1.538, 2.665, 20.132], [4.418, 4.838, 23.416], [10.048, 7.57, 19.454], [5.871, 4.206, 15.3], [1.605, 10.042, 20.172], [4.829, 2.558, 17.877], [3.575, 2.915, 23.585], [9.888, 1.078, 17.852], [9.642, 9.578, 19.514], [3.584, 5.086, 19.02], [5.648, 6.667, 23.698], [2.829, 1.046, 21.993], [1.782, 6.365, 22.153], [6.575, 3.018, 16.715], [5.382, 8.475, 21.515], [6.107, 4.194, 24.202], [4.372, 2.913, 20.273], [2.735, 9.683, 18.56], [3.658, 7.838, 19.072], [8.236, 10.285, 18.196], [6.936, 2.708, 23.283], [6.767, 10.45, 15.151], [0.44, 7.141, 16.023], [5.512, 7.376, 17.297], [9.275, 6.945, 17.555], [5.536, 9.312, 14.733], [10.4, 9.998, 13.028], [8.429, 2.887, 16.065], [2.666, 6.54, 13.34], [5.832, 1.363, 15.706], [3.363, 1.297, 16.057], [1.009, 1.168, 13.429], [2.733, 4.777, 14.569], [1.322, 5.573, 12.012], [7.991, 9.908, 16.244], [7.088, 1.398, 18.154], [4.875, 6.665, 14.216], [1.275, 8.078, 18.061], [6.861, 5.082, 17.921], [3.551, 9.732, 16.693], [7.362, 6.742, 17.296], [6.304, 5.663, 14.459], [2.504, 6.547, 18.683]]}, "structure_after_r2SCAN": {"cell_angstrom": [10.5, 10.5, 30.0], "elements": "Si Si O O Si O Si O Si Si O O O O O O Si O O Si O O Si O O O O O Si O O O O Si O O Si Si O O Si O Si Si O O Si Si O O O O O O Si O O O O O O O Si O O Si O Si Si O O Si O O O O O O Hf O Hf O O O Hf O O O O O O O Hf O O Hf O O O Hf O Hf Hf Hf Hf O Hf O Hf Hf O Hf O O O O O Hf O O Hf Hf O O Hf Hf O O O O O O O O O Hf Hf O O O Hf O Hf Hf Ge Y O O O O O Y O Y Y O O O O O O O O Ge Ge Ge", "tags": "0101000011100001110111100100111111100110000111000101011000111001111011102221111221112111112212221111212212212112212121122121211112111222112111121111111111111111111111", "positions_angstrom": [[4.026, 0.804, 6.447], [7.952, 3.772, 12.162], [7.85, 9.579, 5.601], [7.602, 6.872, 10.144], [6.425, 9.243, 6.359], [7.815, 1.216, 8.815], [9.622, 6.257, 6.276], [5.628, 2.714, 9.094], [4.714, 8.418, 10.802], [2.484, 2.654, 10.904], [0.091, 7.687, 14.049], [0.784, 2.546, 5.756], [5.471, 4.987, 5.807], [0.204, 5.222, 5.576], [9.85, 6.064, 7.895], [5.198, 7.795, 9.365], [6.964, 2.116, 9.872], [1.962, 9.563, 9.546], [6.724, 6.075, 7.868], [6.262, 6.534, 9.326], [10.444, 4.524, 10.079], [3.548, 3.799, 10.536], [0.338, 4.471, 11.663], [9.876, 7.841, 5.929], [8.093, 5.905, 5.767], [3.021, 2.911, 16.652], [2.8, 4.302, 5.695], [1.184, 4.244, 7.769], [2.547, 4.188, 15.781], [6.617, 1.078, 11.057], [1.423, 6.642, 9.291], [2.042, 1.956, 9.546], [7.67, 2.421, 13.005], [4.713, 4.035, 9.384], [5.499, 5.278, 10.026], [3.598, 0.368, 7.98], [8.024, 10.09, 8.724], [1.754, 7.998, 10.226], [3.254, 7.646, 11.015], [4.524, 2.376, 6.291], [1.084, 0.961, 6.059], [5.212, 10.276, 5.975], [9.383, 9.387, 6.171], [7.639, 8.162, 11.143], [9.483, 4.179, 12.458], [3.018, 1.515, 11.861], [1.238, 4.073, 6.157], [2.177, 0.593, 8.769], [4.113, 4.438, 7.948], [5.206, 1.196, 13.11], [6.049, 7.687, 5.96], [4.324, 9.946, 11.194], [2.629, 0.649, 5.579], [8.071, 9.434, 10.196], [6.777, 1.125, 12.682], [6.734, 9.429, 7.961], [9.28, 9.691, 7.776], [1.032, 0.646, 7.647], [7.718, 3.383, 10.576], [1.147, 3.007, 11.752], [0.649, 8.117, 11.365], [10.432, 10.447, 5.478], [4.257, 4.004, 6.39], [7.426, -0.118, 13.447], [7.019, 4.946, 12.729], [10.223, 8.455, 12.711], [8.7, 7.971, 12.295], [0.467, 5.274, 8.789], [3.984, 0.361, 12.488], [6.069, 8.207, 11.698], [3.015, -0.122, 13.666], [6.55, 6.152, 6.274], [5.924, 9.086, 23.534], [8.39, 7.667, 22.191], [3.374, 9.21, 23.647], [2.736, 0.66, 17.922], [1.634, 5.842, 19.788], [0.698, 0.382, 21.697], [3.328, 2.524, 18.691], [0.397, 9.238, 23.69], [10.226, 0.663, 23.337], [7.813, 7.742, 18.257], [0.58, 7.472, 21.579], [6.553, 5.992, 19.981], [9.993, 4.001, 23.204], [1.286, 1.384, 15.32], [2.955, 5.579, 16.668], [2.775, 7.111, 14.617], [7.301, 2.799, 19.876], [0.499, 3.935, 21.494], [3.485, 5.868, 23.575], [8.414, 3.815, 22.02], [6.113, 0.981, 19.589], [0.989, 2.326, 23.484], [8.859, 5.693, 23.665], [7.145, 9.272, 21.964], [4.944, 9.751, 18.976], [0.906, 4.281, 15.784], [9.557, 1.568, 20.295], [10.508, 2.402, 16.612], [5.954, 0.611, 21.728], [6.002, 7.812, 19.251], [4.629, 7.55, 23.085], [2.319, 2.322, 21.958], [4.494, 7.482, 15.681], [3.142, 7.577, 21.671], [2.03, 9.273, 22.041], [9.243, 5.646, 20.175], [4.681, 0.363, 23.338], [0.532, 0.515, 19.565], [7.888, 6.002, 15.371], [10.051, 7.342, 23.242], [0.799, 5.753, 23.546], [5.848, 4.272, 21.58], [3.219, 4.115, 21.73], [10.388, 3.376, 18.318], [6.206, 1.054, 24.346], [5.867, 4.158, 19.492], [7.276, 9.606, 19.888], [9.076, 2.273, 24.046], [7.355, 5.642, 22.147], [9.375, 3.527, 20.007], [8.464, 0.183, 22.616], [1.832, 2.103, 19.941], [4.748, 4.25, 23.239], [10.374, 7.003, 19.278], [6.15, 3.716, 15.179], [1.932, 9.478, 19.982], [5.352, 2.404, 17.983], [3.905, 2.327, 23.408], [10.204, 0.598, 17.678], [9.988, 9.032, 19.278], [3.84, 4.566, 18.914], [5.977, 6.079, 23.522], [3.159, 0.459, 21.816], [2.112, 5.777, 21.977], [6.888, 2.574, 16.617], [5.706, 7.914, 21.32], [6.437, 3.606, 24.026], [4.596, 2.27, 20.199], [3.1, 9.175, 18.414], [4.001, 7.314, 18.851], [8.536, 9.789, 18.023], [7.266, 2.12, 23.106], [6.822, 9.989, 15.083], [0.742, 6.663, 15.774], [5.872, 6.861, 17.11], [9.63, 6.365, 17.392], [5.589, 8.828, 14.759], [10.312, 10.064, 12.802], [8.749, 2.464, 15.9], [3.281, 5.891, 13.032], [5.936, 0.911, 15.698], [3.488, 0.722, 15.799], [1.077, 1.061, 13.301], [3.091, 4.15, 14.28], [1.336, 5.552, 12.16], [8.124, 9.473, 16.084], [7.414, 0.919, 17.998], [5.203, 6.188, 14.209], [1.609, 7.444, 17.86], [7.239, 4.536, 17.761], [3.5, 9.106, 16.44], [7.734, 6.215, 17.166], [6.619, 5.207, 14.45], [2.826, 6.027, 18.473]]}, "run_times": ["melt and quench of 2 cells with the learned potential PET-MAD, 64 runs (166 atoms): 2,985 to 5,822 s each on 4 vCPUs (AMD EPYC, Intel Xeon).", "r²SCAN relaxation, 128 runs (166 atoms): 103 to 894 s each on 16 vCPUs (AMD EPYC, Intel Xeon).", "HSE06 single point, 4 runs (166 atoms): 470 to 863 s each on 16 vCPUs (AMD EPYC, Intel Xeon)."]}